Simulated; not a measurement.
{"formula": "Cu2AlSe2S", "space_group": "Cc", "property": "relaxed structure and formation energy", "method": {"name": "r²SCAN", "program": "dft", "known_error": "On compounds other than oxides and halides in our tests, it missed measured formation enthalpies by 0.06 eV per atom and volumes by 1.6% on average. Its competing phases and elements may have used any of our builds. Put on one zero, their energies agreed within 0.13 meV per atom in nine of ten, but about one magnetic run in fifty ended in another state."}, "notes": ["A learned potential took the relaxation's first steps, and DFT finished it. No distortion of lower symmetry was looked for, except any that an order of spins or orbitals brings, so the crystal may be unstable against one.", "The hull is built from a list of measured and predicted phases of these elements, in the same method. Most of those were relaxed by a learned potential and then loosely by DFT, which in a few left the potential's cell as it was.", "In our tests the cohesive energies of 22 transition metals missed by 0.4 eV per atom on average, and a compound carries its elements' errors in proportion.", "The states at the Fermi level are averaged over about 0.1 eV.", "A label such as Cu1 counts that element's sites, in the structure's order.", "The formation energy is relative to fcc Cu, fcc Al, trigonal Se and orthorhombic S₈.", "Our list of phases has no other structure of this formula, so none was compared."], "structure": {"cell": {"a": 6.703, "b": 11.546, "c": 6.661, "beta": 110.46}, "sites": [["Cu", "4a", 0, 0.0747, 0], ["Cu", "4a", 0.0199, 0.2401, 0.5213], ["Al", "4a", 0.0379, 0.4143, 0.026], ["Se", "4a", 0.3925, 0.0833, 0.139], ["Se", "4a", 0.3975, 0.2539, 0.6406], ["S", "4a", 0.3954, 0.4174, 0.1402]], "relaxed_in": "r²SCAN", "before_relaxation": {"source": "a calculated one from the Open Quantum Materials Database", "space_group": "Cc", "cell": {"a": 6.74, "b": 11.647, "c": 6.697, "beta": 110.08}, "sites": [["Cu", "4a", 0, 0.0756, 0], ["Cu", "4a", 0.0176, 0.2422, 0.5192], ["Al", "4a", 0.042, 0.415, 0.0265], ["Se", "4a", 0.3916, 0.083, 0.1392], ["Se", "4a", 0.3961, 0.2528, 0.6386], ["S", "4a", 0.3989, 0.417, 0.1402]]}}, "values": {"formation_energy_eV_per_atom": -0.628, "energy_above_hull_meV_per_atom": 16, "cohesive_energy_eV_per_atom": 3.86, "band_gap_eV": 0.0, "states_at_fermi_level_per_eV_per_atom": 0.57, "unenhanced_sommerfeld_coefficient_mJ_per_K2_per_mol_of_atoms": 1.33, "density_g_per_cm3": 4.73, "volume_Å3_per_atom": 20.13, "magnetic_order": "none", "dimensions_of_bonding": 3, "is_polar": true, "nearest_neighbours_Å": {"Al–S": 2.25, "Cu–S": 2.25, "Cu–Se": 2.38, "Al–Se": 2.4}, "neighbours": {"Cu1": "2 S at 2.25 and 2.26 Å and 2 Se at 2.39 and 2.47 Å [CuS₂Se₂ tetrahedron, angles 104 to 116°]", "Cu2": "1 S at 2.26 Å and 3 Se (2 at 2.38 and 1 at 2.44 Å) [CuSSe₃ tetrahedron, angles 107 to 115°]", "Al": "1 S at 2.25 Å and 3 Se (1 at 2.40 and 2 at 2.42 Å) [AlSSe₃ tetrahedron, angles 105 to 113°]", "Se1": "2 Al at 2.42 Å and 2 Cu at 2.44 and 2.47 Å", "Se2": "3 Cu (2 at 2.38 and 1 at 2.39 Å) and 1 Al at 2.40 Å", "S": "1 Al at 2.25 Å and 3 Cu (1 at 2.25 and 2 at 2.26 Å)"}, "shortest_distances_of_other_pairs_Å": {"Cu–Al": 3.57, "Cu–Cu": 3.64, "Al–Al": 3.87}, "lowest_mixture_of_other_formulas": [{"formula": "Cu2AlSe3", "space_group": "Cc", "share_of_atoms": 0.5, "formation_energy_eV_per_atom": -0.573, "structure_is_from": "OQMD"}, {"formula": "CuAlS2", "space_group": "I-42d", "share_of_atoms": 0.333, "formation_energy_eV_per_atom": -0.971, "structure_is_from": "the Materials Project"}, {"formula": "CuSe", "space_group": "P-3m1", "share_of_atoms": 0.167, "formation_energy_eV_per_atom": -0.203, "structure_is_from": "our own calculations"}], "energy_above_that_mixture_meV_per_atom": 16}, "notes_on_the_results": {"notes": ["Through its 2 Se and 2 S, Cu1 shares corners with 7 Cu (Cu–S/Se–Cu 107 to 113°) and 5 Al. Through its 3 Se and 1 S, Cu2 shares corners with 7 Cu (Cu–S/Se–Cu 107 to 113°) and 5 Al. Through its 3 Se and 1 S, Al shares corners with 10 Cu and 2 Al (Al–Se–Al 107°).", "No lower state came from starting with parallel or opposed spins."]}, "run_times": {"relaxation_and_ground_state": ["The learned potential PET-MAD, first guess at the structure, which DFT may not use (12 atoms): 16 s on 4 vCPUs (AMD EPYC).", "r²SCAN single point, 3 runs (12 atoms): from 25 s (135 k-points, light settings) to 34 s (36 k-points, spin-polarised) on 4 vCPUs (AMD EPYC), summing to 85 s.", "r²SCAN single point, 9 runs: from 12 s (12 atoms, 135 k-points, spin-polarised, light settings) to 32 s (24 atoms, 80 k-points, spin-polarised, light settings) on 16 vCPUs (AMD EPYC), summing to 3.2 min.", "r²SCAN relaxation (12 atoms, 180 k-points, 5 steps): 19 s on 16 vCPUs (AMD EPYC).", "r²SCAN single point with band energies (12 atoms, 192 k-points, bands at 282 k-points): 36 s on 16 vCPUs (AMD EPYC).", "Together these used 72 vCPU-minutes."]}}